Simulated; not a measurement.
{"formula": "Rb6AuBr2Cl3", "space_group": "C2/m", "property": "effective masses", "method": {"name": "r²SCAN+rVV10 without spin–orbit coupling or phonons, as the bare bands' conductivity masses, averaged over each edge's carriers at 300 K", "program": "The DFT code and BoltzTraP2 26.3.1", "known_error": "We have no test on bands as narrow as its holes', whose masses depend strongly on the functional, and whose real carriers often hop as small polarons, while in our tests the electrons' masses of 12 semiconductors were 8% off HSE06's."}, "notes": ["A carrier's mass is the harmonic mean over directions.", "The distance to the next band is the least at one k-point, among the states within 0.1 eV of the edge.", "Spin–orbit coupling on its heavy atoms can change the masses markedly.", "Values are capped at 50 mₑ. A heavier mass is only rough, and the interpolation's noise can make it far too light.", "Coordinates of k are in the reciprocal axes of the conventional cell.", "The remaining notes are on the crystal's structure and ground state.", "In our tests on compounds of Rh, Ir, Pd, Pt or Au with oxygen or a halogen, the gap in r²SCAN+rVV10 was typically 30 to 50% narrower than HSE06's, which may itself be too wide."], "structure": {"cell": {"a": 20.662, "b": 4.72, "c": 9.5, "beta": 103.52}, "sites": [["Rb", "4i", 0.1641, 0, 0.5895], ["Rb", "4i", 0.1697, 0, 0.0761], ["Rb", "4i", 0.4971, 0, 0.2585], ["Au", "2a", 0, 0, 0], ["Br", "4i", 0.3336, 0, 0.6675], ["Cl", "2c", 0, 0, 0.5], ["Cl", "4i", 0.3333, 0, 0.1674]], "relaxed_in": "r²SCAN+rVV10", "starting_structure": "a calculated one from the Alexandria database"}, "values": {"electron_mass_mₑ": 0.99, "electron_masses_by_direction_mₑ": {"along b": 0.42, "along c": 1.9, "normal to the bc plane": 10}, "electron_density_of_states_mass_mₑ": 2.0, "effective_density_of_conduction_states_at_300_K_per_cm3": 7.4e+19, "conduction_bottom_at": "zone-boundary point k = (0, 0, 0.5)", "distance_to_the_next_conduction_band_eV": 0.31, "hole_mass_mₑ": 3.7, "hole_masses_by_direction_mₑ": {"along b": 1.2, "along a": "over 50", "normal to the ab plane": "over 50"}, "hole_density_of_states_mass_mₑ": 7.1, "effective_density_of_valence_states_at_300_K_per_cm3": 4.8e+20, "valence_top_at": "zone-boundary point k = (0.5, 0.5, −0.5)", "distance_to_the_next_valence_band_eV": 0.89}, "ground_state": {"method": "r²SCAN+rVV10", "program": "dft", "energy_above_hull_meV_per_atom": 27, "magnetic_order": "none"}, "notes_on_the_results": {"notes": ["Holes, whose edge lies at the zone-boundary point k = (0.5, 0.5, −0.5): 1.24 mₑ along b, 260 along a and 500 normal to the ab plane, with a harmonic mean of 3.70. Their density-of-states mass, with all bands and valleys, is 7.14 mₑ. At the edge's own wavevector, the next band lies 0.97 eV lower. Among the states within 0.1 eV of the edge, that vertical distance falls to about 0.89 eV."]}, "run_times": {"this_property": ["r²SCAN+rVV10 single point with band energies, 5 runs (12 atoms, 24 k-points): from 9 s (bands at 40 k-points) to 33 s (bands at 320 k-points) on 16 vCPUs, summing to 1.8 min.", "r²SCAN+rVV10 single point with band energies (12 atoms, 24 k-points, bands at 1 k-point): 15 s on 4 vCPUs (Intel Xeon).", "BoltzTraP2, band interpolation and Boltzmann transport (12 atoms, 3 bands, 539 irreducible k-points): 3 s on 4 vCPUs (AMD EPYC).", "Together these used 30 vCPU-minutes."]}}